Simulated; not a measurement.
{"formula": "Mg4Te3S", "space_group": "Pmm2", "property": "band gap", "method": {"name": "HSE06, without phonons or spin–orbit coupling, but for the values that name the coupling", "program": "dft", "known_error": "In our tests on 150 semiconductors to which it gave 1 to 4 eV, HSE06 missed the measured gap by 0.3 eV on average, and was up to about 1 eV too narrow in ionic ones."}, "notes": ["The change that spin–orbit coupling makes to the gap is from HSE06 made self-consistent with it.", "In our tests on 16 gaps under 4 eV, HSE06 with the coupling was 0.2 eV narrower than measured on average, and it can be 1 eV narrower in an ionic crystal.", "Coordinates of k are in the reciprocal axes of the conventional cell."], "caution": "The crystal's structure or ground state is in some doubt; see the notes after the results.", "values": {"band_gap_eV": 2.65, "gap_type": "indirect", "valence_top_at": "zone-boundary point k = (0, 0.5, 0)", "conduction_bottom_at": "Γ", "least_direct_gap_eV": 2.74, "least_direct_gap_at": "Γ", "band_gap_with_spin_orbit_eV": 2.55, "gap_type_with_spin_orbit": "direct, or nearly so", "least_direct_gap_with_spin_orbit_eV": 2.55}, "structure": {"cell": {"a": 4.413, "b": 8.891, "c": 6.171}, "sites": [["Mg", "1a", 0, 0, 0], ["Mg", "1b", 0, 0.5, 0.0623], ["Mg", "2h", 0.5, 0.2737, 0.4969], ["Te", "1c", 0.5, 0, 0.2703], ["Te", "2g", 0, 0.2645, 0.7666], ["S", "1d", 0.5, 0.5, 0.2635]], "relaxed_in": "r²SCAN+rVV10", "starting_structure": "a calculated one from the Materials Project"}, "ground_state": {"method": "r²SCAN+rVV10", "program": "dft", "energy_above_hull_meV_per_atom": 44, "band_gap_eV": 2.32, "band_gap_with_spin_orbit_eV": 2.24, "magnetic_order": "none"}, "notes_on_the_results": {"notes": ["The remaining notes are on the crystal's structure and ground state.", "Another structure of this formula, one from Alexandria in space group Pmn2_1, lies 15 meV per atom below the crystal."]}, "run_times": {"this_property": ["HSE06 single point with band energies, 2 runs (8 atoms): 9 s (16 k-points, bands at 1 k-point) and 18 s (54 k-points, bands at 5 k-points) on 16 vCPUs (AMD EPYC).", "HSE06+SOC single point with band energies (8 atoms, 16 k-points, bands at 1 k-point): 50 s on 16 vCPUs (AMD EPYC).", "Together these used 21 vCPU-minutes."]}}